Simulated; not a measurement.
{"formula": "NiCrF6", "space_group": "R-3", "property": "phonon spectrum", "method": {"name": "harmonic phonons by finite displacements in r²SCAN+U", "program": "The DFT code for the forces and phonopy 4.13 for the interpolation, with our own scripts for the force constants and sums", "known_error": "In our tests of r²SCAN on magnetic insulators, mostly with a U, the highest optical frequency at Γ, without any longitudinal shift, was typically 1% from the measured one and at worst 35% (17 crystals), and the entropy, which lacks the spins' part, up to 22% too low (4)."}, "notes": ["The force constants are from frozen waves at 4 distinct wavevectors, on a superlattice that is at least 9 Å across.", "The LO–TO splitting is from Born charges and ε∞ found by perturbation theory with PBEsol+U, on the crystal as relaxed in PBEsol+U, with a U of 2.8 eV on Cr and 6.2 eV on Ni, so the longitudinal modes and the highest frequency are less sure than the rest.", "The optical frequencies at Γ are without the shift of the longitudinal modes.", "On a superlattice under 10 Å across the displacements may be off by 5% or more, since it has few of the long waves on which they rest.", "The sums over the modes are given whether or not the crystal survives to each temperature, and leave out anharmonicity, thermal expansion and the spins' part.", "The forces are those of its calculated ferrimagnetic order at 0 K.", "An instability between the calculated wavevectors could be missed, as could a weak one to a uniform strain.", "The Debye temperature is that of a Debye spectrum with the same mean frequency, and can lie far from the usual one, which rests on the sound waves.", "The dispersion's lines are in the reciprocal axes of the conventional cell, and run from Γ up to the wave that doubles the primitive cell. A point with * is interpolated, which is least sure for the lowest branches, and can make a real mode imaginary. At ζ = 0 the longitudinal modes have their shift for that direction. On a superlattice under 10 Å across, a low mode with * can be off by half or more, as one was in our test of HfVGe.", "Wavevectors q are in the reciprocal axes of the conventional cell.", "The remaining notes are on the crystal's structure and ground state.", "In our tests on five chlorides and bromides, the gap in r²SCAN with a U was up to 1.5 eV too narrow. We have tested no fluoride, whose gap may be several eV too narrow.", "r²SCAN+U can choose the wrong magnetic order, or give one to a crystal that really has none."], "values": {"has_imaginary_modes": false, "highest_frequency_cm-1": 706, "optical_frequencies_at_gamma_cm-1": [138, 138, 186, 186, 213, 223, 252, 252, 285, 305, 328, 328, 370, 391, 391, 433, 433, 574, 576, 576, 633], "highest_longitudinal_frequency_at_gamma_cm-1": 706, "frequencies_at_zone_boundary_cm-1": {"q = (0, 1/2, 1)": [83, 91, 134, 138, 148, 185, 194, 197, 202, 236, 256, 270, 298, 300, 330, 375, 398, 406, 425, 559, 584, 593, 616, 618], "q = (1/2, 0, 1/2)": [107, 122, 127, 128, 135, 168, 196, 199, 228, 230, 279, 287, 306, 319, 339, 359, 363, 382, 448, 464, 562, 574, 629, 697], "q = (0, 0, 3/2)": [117, 117, 121, 121, 155, 171, 216, 216, 220, 220, 258, 274, 334, 340, 340, 355, 358, 358, 452, 452, 567, 567, 627, 706]}, "dispersion_cm-1": {"(ζ, 0, 0)": {"ζ = 0": [0, 0, 0, 138, 138, 186, 196, 213, 223, 252, 269, 285, 305, 328, 328, 370, 391, 400, 433, 433, 574, 576, 633, 702], "ζ = 3/8*": [80, 95, 121, 134, 139, 175, 193, 203, 223, 236, 270, 290, 296, 329, 336, 348, 383, 388, 445, 463, 569, 581, 629, 689], "ζ = 3/4*": [76, 110, 128, 132, 157, 174, 187, 212, 218, 238, 256, 284, 303, 329, 343, 356, 362, 394, 455, 460, 568, 591, 625, 680], "ζ = 9/8*": [81, 95, 124, 135, 143, 184, 194, 205, 228, 239, 254, 283, 313, 330, 338, 355, 373, 381, 441, 465, 571, 576, 627, 695], "ζ = 3/2": [83, 91, 134, 138, 148, 185, 194, 197, 202, 236, 256, 270, 298, 300, 330, 375, 398, 406, 425, 559, 584, 593, 616, 618]}, "(ζ, ζ, 0)": {"ζ = 0": [0, 0, 0, 138, 138, 186, 196, 213, 223, 252, 269, 285, 305, 328, 328, 370, 391, 400, 433, 433, 574, 576, 633, 702], "ζ = 1/6*": [52, 88, 97, 131, 142, 182, 200, 201, 224, 235, 277, 288, 298, 324, 340, 354, 374, 396, 446, 450, 566, 585, 631, 693], "ζ = 1/4*": [79, 115, 126, 131, 148, 170, 184, 200, 226, 235, 273, 288, 293, 326, 340, 347, 369, 396, 453, 466, 565, 594, 627, 679], "ζ = 1/3*": [101, 114, 122, 146, 149, 165, 181, 195, 227, 237, 260, 280, 296, 319, 331, 353, 384, 395, 446, 496, 571, 603, 622, 656], "ζ = 1/2": [83, 91, 134, 138, 148, 185, 194, 197, 202, 236, 256, 270, 298, 300, 330, 375, 398, 406, 425, 559, 584, 593, 616, 618]}, "(0, 0, ζ)": {"ζ = 0": [0, 0, 0, 138, 138, 186, 186, 223, 234, 252, 252, 303, 305, 328, 328, 374, 391, 391, 433, 433, 576, 576, 633, 706], "ζ = 3/8*": [36, 36, 50, 138, 138, 188, 188, 212, 243, 250, 250, 299, 309, 329, 329, 373, 386, 386, 437, 437, 575, 575, 632, 706], "ζ = 3/4*": [70, 70, 96, 138, 138, 192, 192, 198, 244, 244, 251, 291, 316, 332, 332, 368, 375, 375, 444, 444, 571, 571, 630, 706], "ζ = 9/8*": [98, 98, 132, 132, 134, 184, 202, 202, 233, 233, 256, 280, 327, 337, 337, 360, 364, 364, 450, 450, 568, 568, 628, 706], "ζ = 3/2": [117, 117, 121, 121, 155, 171, 216, 216, 220, 220, 258, 274, 334, 340, 340, 355, 358, 358, 452, 452, 567, 567, 627, 706]}}, "density_of_states": {"bin_width_cm-1": 40, "percent_of_modes": [0, 2, 7, 11, 9, 11, 6, 9, 10, 9, 2, 5, 2, 0, 8, 5, 2, 2]}, "mean_frequency_cm-1": 318, "mean_frequency_by_element_cm-1": {"Ni": 226, "Cr": 383, "F": 322}, "debye_temperature_of_the_mean_frequency_K": 610, "widest_gap_cm-1": 19, "branch_groups": [{"branches": 18, "range_cm-1": [0, 406], "kinetic_energy_percent": {"F": 74, "Ni": 16}}, {"branches": 6, "range_cm-1": [425, 706], "kinetic_energy_percent": {"F": 79, "Cr": 21}}], "zero_point_energy_meV_per_atom": 59.1, "vibrational_free_energy_meV_per_atom": {"50 K": 59, "100 K": 57, "200 K": 48, "298 K": 30, "600 K": -62, "1000 K": -241}, "vibrational_entropy_J_per_K_mol_atoms": {"50 K": 1.2, "100 K": 5.0, "200 K": 13.7, "298 K": 21.0, "600 K": 36.4, "1000 K": 48.7}, "isochoric_heat_capacity_J_per_K_mol_atoms": {"50 K": 2.9, "100 K": 8.7, "200 K": 16.4, "298 K": 20.1, "600 K": 23.5, "1000 K": 24.4}, "isochoric_specific_heat_at_298_K_J_per_g_K": 0.715, "mean_on_site_force_constant_N_per_m": {"Ni": 214, "Cr": 579, "F": 147}, "rms_displacement_along_one_axis_at_298_K_Å": {"Ni": 0.08, "Cr": 0.073, "F": 0.105}, "rms_displacement_along_one_axis_at_0_K_Å": {"Ni": 0.041, "Cr": 0.038, "F": 0.062}, "rms_displacement_by_axis_at_298_K_Å": {"Ni": {"c": 0.079, "perpendicular to c": 0.081}, "Cr": {"c": 0.071, "perpendicular to c": 0.075}, "F": {"c": 0.107, "perpendicular to c": 0.103}}}, "structure": {"cell": {"a": 4.943, "c": 13.256}, "sites": [["Ni", "3a", 0, 0, 0], ["Cr", "3b", 0, 0, 0.5], ["F", "18f", 0.0176, 0.3814, 0.2466]], "relaxed_in": "r²SCAN+U (U = 2.4 eV on Ni and 1 eV on Cr)", "starting_structure": "a calculated one from the Materials Project"}, "ground_state": {"method": "r²SCAN+U", "program": "dft", "energy_above_hull_meV_per_atom": 0, "magnetic_order": "ferrimagnetic"}, "notes_on_the_results": {"notes": ["The zone's boundary is listed only where a wave doubles the cell. The softest mode there has 42% of its kinetic energy on F, 33% on Ni and 25% on Cr."]}, "run_times": {"this_property": ["r²SCAN+U single point, 43 runs (spin-polarised): from 14 s (8 atoms, 288 k-points) to 50 s (16 atoms, 144 k-points) on 16 vCPUs (AMD EPYC), summing to 21 min.", "PBEsol+U single point, 5 runs (8 atoms, spin-polarised): from 6 s (100 k-points) to 11 s (432 k-points) on 4 vCPUs (AMD EPYC), summing to 36 s.", "PBEsol+U search for the lowest filling of the orbitals, 2 runs (8 atoms, 3×3×3 k-mesh, spin-polarised, light settings): 3 to 15 s each on 4 vCPUs (AMD EPYC).", "PBEsol+U relaxation (8 atoms, 100 k-points, spin-polarised, 6 steps): 11 s on 4 vCPUs (AMD EPYC).", "PBEsol+U single point with band energies, 2 runs (8 atoms, 432 k-points, spin-polarised): 14 s (bands at 50 k-points) and 20 s (bands at 146 k-points) on 4 vCPUs (AMD EPYC).", "PBEsol+U DFPT permittivity and Born charges with their ground state (8 atoms, 320 k-points, further k-points of its own for the field's response, spin-polarised): 23 s on 16 vCPUs (AMD EPYC).", "phonopy, phonon spectrum and thermal properties from given force constants (8 atoms): 4 s on 4 vCPUs (AMD EPYC).", "phonopy, phonon density of states from given force constants (8 atoms): 3 s on 4 vCPUs (AMD EPYC).", "phonopy, phonon dispersion from given force constants (8 atoms): 2 s on 4 vCPUs (AMD EPYC).", "Together these used 6.0 vCPU-hours."]}}